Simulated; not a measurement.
{"property": "capture of carriers at a defect's level", "host": "bixbyite In₂O₃", "formula": "In2O3", "space_group": "Ia-3", "defect": "F on a site of O next to a vacancy of In", "symbol": "F_O–v_In", "level": "(+1/0)", "lies_on": "site 2 of In's 2 kinds (6 O at a mean 2.19 Å in the crystal)", "series": ["Capture at the levels of F_O–v_In in bixbyite In₂O₃", "Capture at the (+1/0) level of F_O in bixbyite In₂O₃, alone and with a neighbouring defect", "Capture at the (+1/0) level of v_In in bixbyite In₂O₃, alone and with a neighbouring defect"], "method": "Every value is calculated by DFT, and not measured, in our plane-wave PAW DFT code. Each is under its method's name: the screened hybrid HSE06; DD-r²SCAN, which is r²SCAN with a share of 1/ε∞ = 0.232 of unscreened exact exchange; the middle-range hybrid HISS; or plain r²SCAN, whose gap is too narrow. The cell has 160 sites, on r²SCAN's lattice, with one mean-value k-point and smooth cutoffs centred on 510 eV (HSE06 and HISS) and 570 eV (DD-r²SCAN and r²SCAN). Each charge's start came from a search of many sites, shapes and spins in r²SCAN and HSE06, on an earlier build. HSE06 relaxed those starts. To find two states that a downhill path joins, one charge's structure is then given the other charge and relaxed. Each method relaxed both states at those spins, and followed each along the line through the minima, with closed shells kept unpolarised. Lower electronic states were searched for at both minima's structures, and not at the other points. The points take a looser SCF tolerance than the default, which moved a test's energy by under 0.2 meV. Where the carrier leaves its orbital on the defect, the difference of the two curves is extended as a straight line. Levels have Kumagai and Oba's correction (Phys. Rev. B 89, 195205), and count from that method's own band edges. The ions beyond the cell are added, as a second vibration that a point charge displaces, to the relaxation energies, Huang–Rhys factors, light, barriers and cross-sections. Cross-sections follow Alkauskas, Yan and Van de Walle (Phys. Rev. B 90, 075202), on each method's anharmonic curves. All take HSE06's electron–phonon coupling with the bands within 26 meV of the edge, uncorrected for the cell's charge, and a point charge's Sommerfeld factor at HSE06's harmonic mean mass. That analysis is by our own code. There is no spin–orbit coupling, dispersion term, vibrational entropy or narrowing of the gap by vibrations.", "lab_check": {"result": "This kind missed most of the marks that were set before it was compared with measurements. Only its levels passed. The figures are HSE06's, mostly for Si, Ge and GaN, and no gate oxide or silicon nitride was checked.", "levels": "Passed in HSE06 and DD-r²SCAN, and missed in the other two. 55 of 57 were found, and missed by 0.13 eV on average (10% of the gap), and by up to 0.67. DD-r²SCAN's missed by 0.13, HISS's by 0.18 and r²SCAN's by 0.28. Differences within a host missed by 0.14 eV, which is 90% of their mean size, though those over 0.2 eV had the right sign in 93% of pairs. The only three in oxides (Ga₂O₃ and ZnO) were all about 0.4 eV too shallow (34 to 71% of their depth). HSE06's gaps of GaN and AlN are 8% too narrow, and the other hybrids' 5 to 16% too wide. Oxides' gaps may be further off.", "relaxation_energies": "Missed. 20 were too large by 0.17 eV on average (53% of the measured mean), as an offset and not a factor, and the other hybrids' were larger still. In GaN about 0.07 eV of that comes from how the measured ones are defined. Changes within a host were good to 28%, and those over 0.1 eV had the right sign in 96% of pairs. Ten phonon energies were 37% too low, largely as they leave out the ions beyond the cell.", "light": "Missed. All 16 energies were too low, by 0.45 eV on average (17%; DD-r²SCAN's missed by 12% and HISS's by 11%) and by up to 1.3 in ZnO, though changes over 0.2 eV within a host all had the right sign. Ten widths in GaN were within 11% on average, but their order was unreliable.", "cross_sections": "Missed badly. 30 of 44 got a value. The 16 that release under three times their relaxation energy were off by a median factor of 10, and by up to 10⁵. The other 14 were off by a median factor of about 6,000, and by up to 10¹⁰ or more, nearly all too low, as were all 7 at attractive centres.", "barriers": "Missed. The cross-sections' own had a value for only 11, which missed by 0.02 eV on average, or as much as their size. Of the 16 classical barriers on the curves, 8 were under 0.1 eV, and the rest were 0.12 to 2.3 eV. So a high barrier or a small cross-section here doesn't show that the real capture is slow."}, "known_error": "A random sample, of 69 levels of 25 defects, was repeated in HSE06 in a cell about twice as large, at one k-point. In gaps over 2 eV the levels moved by 0.3% of the gap on average, the relaxation energies by 1.5% of their mean and the barriers by 5% of theirs. In narrower gaps those were 1.3%, 7% and 27%, the last mostly in a few cases. Cross-sections typically moved under twofold, but at worst by over 10⁵ (in Ge). By the later, fuller set of those repeats, about one in nine distances between the minima, and one in seven Huang–Rhys factors, moved by 10% or more. Searching 26 crossings in all coordinates changed their barriers by about 20% of their mean, and lowered 5 by over 0.1 eV. In a small cell, VASP's HSE06 repeated 172 sums of the two relaxation energies to 0.3% of their mean in the wider gaps, and to 0.5% in the narrower. In one more it ended in another electronic state, and was 55% higher. A barrier that rests on an extended curve is rough. Searching 61 defects again, with three times the random moves, found a lower state at 7 of their 183 stable charges (4%).", "definitions": "Q is the mass-weighted distance along the straight line from the higher charge's minimum (x = 0) to the lower's (x = 1). A charge's relaxation energy is its energy at the other's structure above its own minimum. Its phonon energy is from the cell's curvature along Q about that minimum, and its Huang–Rhys factor counts the phonons in its relaxation. A barrier on the curves is the least classical energy at which the two states meet, with the carrier at its band's edge. Tunnelling or a crossing off the line can make a real activation energy far lower, and a repulsive centre's field adds to it. Marcus's is (released − λ)²/4λ, for the mean relaxation energy λ, where the two are within twofold. A capture is inverted if it releases more than the final charge's relaxation energy. Light's energies are vertical ones, between the level and that band's edge. They're given where they lie in the gap and both charges keep the carrier on the defect, and don't show that it glows. A width is at half height, for a Gaussian. It takes one vibration along the line for all those in the cell, and so is narrower than they would give wherever soft and stiff ones both take part. A cross-section is for direct capture by many phonons alone, into one final structure, and is the coefficient over √(3kT/m), with the density-of-states mass. It leaves out capture through excited or hydrogen-like states, other vibrations, Auger capture and light, so a real one can be far larger. The carrier is taken to be in its band, though many oxides trap holes by themselves. A host's atom between the sites, with an empty site beside it, has sometimes just swung aside by about 1 Å, with its bonds whole. A small v is a vacancy.", "notes_with_values_in_HSE06_unless_they_name_another_method": ["In this host HSE06 traps a hole with no defect, about 0.12 eV from its band's edge. So a defect binds one only by as much as its level is deeper than that.", "Some of these results are doubtful; see the notes after them."], "band_gap_eV": {"HSE06": 2.6, "DD-r²SCAN": 3.52, "HISS": 3.55, "r²SCAN": 1.67}, "level_above_valence_band_eV": {"HSE06": 1.88, "DD-r²SCAN": 2.33, "HISS": 2.36, "r²SCAN": 1.06}, "distance_between_the_minima_u½Å": {"HSE06": 3.44, "DD-r²SCAN": 3.41, "HISS": 3.43, "r²SCAN": 3.34}, "longest_move_of_an_atom_Å": {"HSE06": 0.13, "DD-r²SCAN": 0.13, "HISS": 0.13, "r²SCAN": 0.13}, "part_of_each_relaxation_energy_from_ions_beyond_the_cell_eV": 0.22, "states": [{"charge": 1, "net_spin_μB": 1, "structure_in_HSE06": "One F lies on a 4-fold site of O, with 3 In at 2.15 to 2.31 Å and 2 O at 2.71 to 2.76 Å. A 6-fold site of In is empty, 2.43 Å from the F. Of the host's other atoms, these have drawn together: O–O from 2.96 to 1.30 Å. Of the host's other atoms, these have drawn apart: In–O from 2.23 to 3.15 Å and O–In from 2.23 to 3.16 Å.", "relaxation_energy_eV": {"HSE06": 1.41, "DD-r²SCAN": 1.5, "HISS": 1.6, "r²SCAN": 0.99}, "phonon_energy_meV": {"HSE06": 31, "DD-r²SCAN": 32, "HISS": 33, "r²SCAN": 29}, "Huang_Rhys_factor": {"HSE06": 41.0, "DD-r²SCAN": 43.0, "HISS": 45.0, "r²SCAN": 29.0}}, {"charge": 0, "net_spin_μB": 0, "structure_in_HSE06": "One F lies on a 4-fold site of O, with 3 In at 2.16 to 2.30 Å and 2 O at 2.70 to 2.76 Å. A 6-fold site of In is empty, 2.45 Å from the F. Of the host's other atoms, these have drawn together: O–O from 2.96 to 1.46 Å. Of the host's other atoms, these have drawn apart: In–O from 2.23 to 3.08 Å and O–In from 2.23 to 3.10 Å.", "relaxation_energy_eV": {"HSE06": 1.46, "DD-r²SCAN": 1.54, "HISS": 1.61, "r²SCAN": 1.21}, "phonon_energy_meV": {"HSE06": 30, "DD-r²SCAN": 31, "HISS": 32, "r²SCAN": 29}, "Huang_Rhys_factor": {"HSE06": 44.0, "DD-r²SCAN": 46.0, "HISS": 47.0, "r²SCAN": 37.0}}], "electron_capture": {"reaction": "F_O–v_In(+1) + e⁻ → F_O–v_In(0)", "centre": "attractive", "energy_released_eV": {"HSE06": 0.73, "DD-r²SCAN": 1.19, "HISS": 1.18, "r²SCAN": 0.61}, "barrier_on_the_curves_eV": {"DD-r²SCAN": 0.02, "HISS": 0.03, "r²SCAN": 0.09}, "Marcus's_barrier_eV": {"HSE06": 0.09, "DD-r²SCAN": 0.02, "HISS": 0.03, "r²SCAN": 0.05}, "absorbed_light_that_frees_the_carrier_eV": {"HSE06": 2.14, "DD-r²SCAN": 2.68, "HISS": 2.78, "r²SCAN": 1.6}, "doubts_on_the_cross_section": "The coupling along the line is very weak, as it is where symmetry forbids it, so other vibrations, or a band just past the edge, may carry the capture. An attractive centre often captures much faster through its hydrogen-like states.", "direct_multiphonon_cross_section_at_300_K_cm²": {"HSE06": 1.8e-18, "DD-r²SCAN": 3.3e-17, "HISS": 2.4e-17, "r²SCAN": 2.5e-18}, "its_range_among_the_hybrids_in_decades": 1.3, "in_HSE06": {"coupling_eV_per_u½Å": 0.0009, "coupling_taken_at": "F_O–v_In(0)", "Sommerfeld_factor_at_300_K": 7.3, "coefficient_at_300_K_cm³_per_s": 4.4e-11, "cross_section_cm²": {"150 K": 6.6e-19, "450 K": 2.7e-18}, "its_activation_energy_near_300_K_eV": 0.03}}, "hole_capture": {"reaction": "F_O–v_In(0) + h⁺ → F_O–v_In(+1)", "centre": "neutral", "energy_released_eV": {"HSE06": 1.88, "DD-r²SCAN": 2.33, "HISS": 2.36, "r²SCAN": 1.06}, "barrier_rests_on_an_extended_curve_in": "HSE06, DD-r²SCAN and r²SCAN", "barrier_on_the_curves_eV": {"HSE06": 0.05, "r²SCAN": 0.0}, "Marcus's_barrier_eV": {"HSE06": 0.03, "DD-r²SCAN": 0.11, "HISS": 0.09, "r²SCAN": 0.0}, "emitted_light_eV": {"HSE06": 0.47, "DD-r²SCAN": 0.84, "HISS": 0.76, "r²SCAN": 0.07}, "its_width_at_0_K_eV": {"DD-r²SCAN": 0.51, "HISS": 0.55}, "direct_multiphonon_cross_section_at_300_K_cm²": {"HSE06": 1.7e-15, "DD-r²SCAN": 1.3e-16, "HISS": 3e-16, "r²SCAN": 7.9e-15}, "its_range_among_the_hybrids_in_decades": 1.1, "in_HSE06": {"coupling_eV_per_u½Å": 0.0095, "coupling_taken_at": "F_O–v_In(+1)", "Sommerfeld_factor_at_300_K": 1.0, "coefficient_at_300_K_cm³_per_s": 9.1e-09, "cross_section_cm²": {"150 K": 1.6e-15, "450 K": 1.8e-15}, "its_activation_energy_near_300_K_eV": 0.0}}, "agreement_between_methods": {"the_level_lies": {"in the gap's upper half": "HSE06, DD-r²SCAN, HISS and r²SCAN"}, "the_lower_barrier_on_the_curves_is": {"neither, within 0.05 eV or both too high": "HSE06", "the electron's": "DD-r²SCAN and HISS", "the hole's": "r²SCAN"}, "the_electron's_capture_is": {"not inverted": "HSE06, DD-r²SCAN, HISS and r²SCAN"}, "the_hole's_capture_is": {"inverted": "HSE06, DD-r²SCAN, HISS and r²SCAN"}, "range_of_λ_among_the_hybrids_as_percent_of_its_mean": 11}, "atoms_in_HSE06": {"orbital_that_takes_the_carrier": "By Löwdin's projections at x = 0.5 and one k-point, which can make like atoms differ, it has 43% on O2 (mostly p) and 43% on O1 (mostly p), and 1% on the half of the atoms that is furthest from the defect.", "bonds_and_near_distances_that_change_most_Å_from_+1_to_0": ["In7–O2 2.510 → 2.302", "O2–In4 2.474 → 2.270", "O1–In6 2.516 → 2.314", "In5–O1 2.460 → 2.260", "O4–O2 3.999 → 4.180", "O3–O1 3.971 → 4.144", "O1–O2 1.299 → 1.463", "O1–O5 3.651 → 3.780", "In6–O8 2.155 → 2.223"], "shortest_distances_between_a_vacancy's_neighbours_Å": ["O–O 1.30 → 1.46 (2.96 in the perfect crystal)", "O–F 2.97 → 3.00 (2.83 in the perfect crystal)", "O–O 3.07 → 3.09 (2.83 in the perfect crystal)", "O–F 3.08 → 3.10 (2.81 in the perfect crystal)", "O–O 3.08 → 3.11 (2.81 in the perfect crystal)", "O–O 3.27 → 3.38 (2.81 in the perfect crystal)"], "columns": "atom | place at x = 0, in Å from the defect's middle | move to x = 1, in Å | moments at x = 0 and 1, in μB | Bader charges likewise", "nearest_atoms": ["F1 | -0.43 0.70 0.90 | -0.03 0.01 0.01 | 0.00 0.00 | -0.80 -0.80", "O1 | 2.19 -1.13 -0.41 | 0.08 -0.04 0.07 | 0.46 0.00 | -0.40 -0.71", "O2 | 2.20 -0.25 -1.36 | 0.09 0.05 -0.07 | 0.47 0.00 | -0.40 -0.71", "In1 | 0.81 2.27 1.70 | 0.00 0.00 -0.01 | 0.00 0.00 | 2.01 2.00", "In2 | -1.83 -0.82 1.61 | -0.03 0.01 0.01 | 0.00 0.00 | 2.01 2.00", "In3 | -1.76 1.81 -0.62 | -0.02 0.01 0.00 | 0.00 0.00 | 2.00 1.99", "O3 | -0.78 0.84 -2.16 | -0.07 0.01 -0.01 | 0.01 0.00 | -1.28 -1.28", "O4 | -0.80 -2.21 0.42 | -0.07 -0.02 0.01 | 0.01 0.00 | -1.27 -1.28", "O5 | -0.49 -2.17 -2.65 | -0.04 -0.02 -0.01 | 0.00 0.00 | -1.28 -1.28", "O6 | -0.40 3.32 0.22 | -0.01 0.00 0.00 | 0.00 0.00 | -1.30 -1.31", "O7 | -3.07 0.27 0.21 | -0.02 0.01 0.00 | 0.00 0.00 | -1.30 -1.31", "In4 | 3.37 -0.77 -3.48 | -0.04 -0.01 0.12 | 0.00 0.00 | 1.96 1.97", "In5 | 3.37 -0.62 1.69 | -0.04 0.00 -0.12 | 0.00 0.00 | 1.96 1.97", "In6 | 3.40 -3.32 -0.65 | -0.05 0.12 0.03 | 0.00 0.00 | 1.96 1.97", "In7 | 3.42 1.93 -1.14 | -0.05 -0.12 -0.03 | 0.00 0.00 | 1.96 1.97", "O8 | 4.67 -4.82 0.23 | -0.02 0.03 -0.01 | 0.00 0.00 | -1.31 -1.31"]}, "curves_in_HSE06": {"columns": "x | Q in u½Å | the cell's energy in eV above its own minimum, of F_O–v_In(+1) | of F_O–v_In(0). Brackets mark a point that the curve leaves out, as one charge's electrons are changing their state there or before it, and a dash one that wasn't obtained.", "points": ["-1.25 | -4.30 | 2.529 | –", "-0.95 | -3.26 | 1.424 | (3.549)", "-0.64 | -2.21 | 0.620 | (2.736)", "-0.33 | -1.13 | 0.155 | (1.987)", "0.00 | 0.00 | 0.000 | 1.233", "0.25 | 0.86 | 0.083 | 0.704", "0.50 | 1.72 | 0.320 | 0.315", "0.75 | 2.58 | 0.696 | 0.080", "1.00 | 3.44 | 1.188 | 0.000", "1.33 | 4.59 | (1.860) | 0.145", "1.68 | 5.77 | – | 0.610", "2.02 | 6.94 | – | 1.413", "2.36 | 8.12 | – | 2.616"]}, "host_crystal": {"primitive_cell_Å": ["5.0785 5.0785 5.0785", "5.0785 -5.0785 -5.0785", "-5.0785 5.0785 -5.0785"], "supercell_matrix": [[-1, 1, 0], [-1, -1, -2], [-1, -2, -1]], "nearest_image_Å": 14.4, "means_over_directions_in_r²SCAN": {"optical_permittivity": 4.31, "static_permittivity": 10.5, "mean_longitudinal_optical_phonon_meV": 70}, "masses_of_one_band_and_valley_in_HSE06": {"electron": {"density_of_states": 0.22, "harmonic_mean": 0.22}, "hole": {"density_of_states": 5.0, "harmonic_mean": 4.4}}}, "notes_on_the_results": {"notes_with_values_in_HSE06_unless_they_name_another_method": ["F_O–v_In(0) is never the lowest charge (a negative U), by at least 0.07 eV: +1 and -2 are equal at 1.80 eV from the valence band's edge, though their lowest states and its own aren't all on one kind of site.", "At the other charge's structure F_O–v_In(0) has a lower electronic state than the one whose values are given: by 0.09 eV in HSE06 (net spin 0 μB) and 0.07 eV in r²SCAN (net spin 0.2 μB)."]}, "run_times": ["HSE06 relaxation and search for lower electronic states in our DFT code, 3 runs (159 atoms): 24 to 29 s each on one H100.", "HSE06 in our DFT code: both charges' relaxations, the points of both curves, and the searches for lower electronic states (159 atoms): 223 s on one H100.", "HSE06 relaxation of the perfect supercell, and band edges in the primitive cell, in our DFT code (160 atoms): 18 s on one H200.", "HSE06 electron–phonon couplings with the band edges in our DFT code (159 atoms): 241 s on one H100.", "DD-r²SCAN in our DFT code: both charges' relaxations, the points of both curves, and the searches for lower electronic states (159 atoms): 287 s on one H100.", "DD-r²SCAN relaxation of the perfect supercell, and band edges in the primitive cell, in our DFT code (160 atoms): 16 s on one H100.", "HISS in our DFT code: both charges' relaxations, the points of both curves, and the searches for lower electronic states (159 atoms): 285 s on one H100.", "HISS relaxation of the perfect supercell, and band edges in the primitive cell, in our DFT code (160 atoms): 38 s on one H200.", "r²SCAN in our DFT code: both charges' relaxations, the points of both curves, and the searches for lower electronic states (159 atoms): 1,155 s on 32 vCPUs (Intel Xeon 6975P-C).", "r²SCAN relaxation of the perfect supercell, and band edges in the primitive cell, in our DFT code (160 atoms): 84 s on 32 vCPUs (Intel Xeon)."]}